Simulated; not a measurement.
{"formula": "Ba4Bi2O", "space_group": "I4/mmm", "property": "surface energy and band edges", "of": {"face": "(0 0 1)", "termination": "Ba, with Bi at 0.57 Å beneath it as cut"}, "method": {"name": "r²SCAN+rVV10 on a slab, with HSE06 for the band edges that are marked so", "program": "dft", "known_error": "In our tests on ten faces, ionisation energies were on average 0.4 eV off in HSE06 and 0.8 in r²SCAN, and up to 1.1 and 1.7 too low (MgO), and seven faces' affinities 0.3 and 0.4 eV off on average, and up to 0.9 and 1.2; the surface energy is untested."}, "notes": ["The band edges are the crystal's own, and leave out the face's states in the gap.", "The cut breaks 7.2 Ba–Bi (3.55 Å) bonds per nm², for the two new faces together.", "The slab is bare and stoichiometric. A learned potential (PET-OMat) chose its cut and starting positions, from which r²SCAN+rVV10 relaxed it, with its middle held. A reconstruction may have been missed.", "The remaining notes are on the crystal's structure and ground state.", "The ground state's two gaps alone don't show whether spin–orbit coupling has inverted the bands.", "Without spin–orbit coupling, the gap in r²SCAN+rVV10 of a compound of Pb, Bi or Po can be far wider than the real one, as it is in PbTe and Bi₂Te₃.", "With spin–orbit coupling a gap in r²SCAN+rVV10 is usually too narrow, unless the bands are inverted, so it needn't be nearer the real one than the gap without."], "caution": "Some of these results are doubtful; see the notes after them.", "values": {"surface_energy_J_per_m2": 0.4, "ionisation_energy_eV": 3.57, "electron_affinity_eV": 2.73, "ionisation_energy_hse06_eV": 3.67, "electron_affinity_hse06_eV": 2.61, "gap_at_face_eV": 0.36, "filled_surface_states_above_valence_top_eV": 0.48, "tensile_surface_stress_averaged_over_directions_N_per_m": 0.7, "outer_atoms_move_out_from_slab_middle_A": {"Ba": 0.0}}, "structure": {"cell": {"a": 5.285, "c": 18.475}, "sites": [["Ba", "4c", 0, 0.5, 0], ["Ba", "4e", 0, 0, 0.1693], ["Bi", "4e", 0, 0, 0.3615], ["O", "2a", 0, 0, 0]], "relaxed_in": "r²SCAN+rVV10", "starting_structure": "a calculated one from the Open Quantum Materials Database", "slab": {"atoms": 21, "thickness_A": 27.7, "surface_cell": {"a": 5.29, "b": 5.29, "gamma": 90.0}}}, "ground_state": {"method": "r²SCAN+rVV10", "program": "dft", "energy_above_hull_meV_per_atom": 0, "magnetic_order": "none"}, "notes_on_the_results": {"notes": ["Relaxed in a learned potential, the crystal itself gains a little by distorting, which may have lowered this surface energy by up to 0.02 J/m².", "The values leave out spin–orbit coupling, which takes the crystal's gap from 0.84 to 0.33 eV, and can move both band edges. If it inverts the bands, the real face may have states that cross the gap."]}, "run_times": {"this_property": ["The learned potential PET-OMat, first guess at the structure, which DFT may not use (7 atoms): 7 s on 4 vCPUs (AMD EPYC).", "The learned potential PET-OMat, screening and relaxations of candidate slabs, 3 runs (at most 128 atoms): from 49 s (1 face) to 3.1 min (14 faces) on 16 vCPUs (AMD EPYC), summing to 5.2 min.", "r²SCAN+rVV10 relaxation in a fixed cell, 10 runs (cell with vacuum): from 13 s (14 atoms, 25 k-points, 6 steps) to 2.5 min (84 atoms, 6 k-points, 7 steps) on 16 vCPUs (AMD EPYC), summing to 13 min.", "r²SCAN+rVV10 single point, 5 runs: from 14 s (14 atoms, 16 k-points, cell with vacuum) to 29 s (14 atoms, 84 k-points) on 4 vCPUs (AMD EPYC), summing to 1.7 min.", "r²SCAN+rVV10 single point, 12 runs: from 8 s (14 atoms, 81 k-points) to 2.0 min (84 atoms, 9 k-points, cell with vacuum) on 16 vCPUs (AMD EPYC), summing to 9.3 min.", "r²SCAN+rVV10 single point with band energies, 5 runs (cell with vacuum): from 20 s (21 atoms, 36 k-points, bands at 17 k-points) to 4.0 min (84 atoms, 9 k-points, bands at 14 k-points) on 16 vCPUs (AMD EPYC), summing to 11 min.", "r²SCAN+rVV10 single point with band energies, 2 runs (7 atoms, bands at 1 k-point): 6 s (64 k-points) and 7 s (75 k-points) on 4 vCPUs (AMD EPYC).", "HSE06 single point with band energies (7 atoms, 75 k-points, bands at 2 k-points): 19 s on 16 vCPUs (AMD EPYC).", "HSE06 single point, 2 runs (cell with vacuum): 23 s (14 atoms, 16 k-points) and 4.3 min (56 atoms, 4 k-points) on 16 vCPUs (AMD EPYC).", "Together these used 12 vCPU-hours.", "These runs were for 5 cuts of its faces together."]}}